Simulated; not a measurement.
{"formula": "Gd2B5", "space_group": "P2_1/c", "property": "Bader charges", "method": {"name": "r²SCAN, with Bader's analysis of the density", "program": "our DFT code", "known_error": "In our tests on over 100 crystals, our DFT code's and VASP's mean charges of an element differed by 0.01 e in the median, and by about 0.3 e at most, in perchlorates, where our DFT code's match a calculation with all the electrons."}, "notes": ["Sites are numbered by element in the order of the structure's list, and are given only where an element's atoms differ by 0.05 e or more.", "A Bader charge is not an oxidation state: in a salt it's usually smaller, and in an alloy it also counts how the atoms share the space.", "Our own script averages the atoms' charges, and gives any maximum of the density on a bond between two like atoms of a non-metal or metalloid to those atoms.", "Electrons between the atoms, as in an electride, count as an atom's unless the density has a maximum there.", "The remaining notes are on the crystal's structure and ground state.", "r²SCAN can choose the wrong magnetic order in a metal."], "structure": {"cell": {"a": 7.126, "b": 7.163, "c": 7.178, "beta": 102.23}, "sites": [["Gd", "4e", 0.2317, 0.191, 0.1301], ["Gd", "4e", 0.2399, 0.6844, 0.2569], ["B", "4e", 0.0775, 0.5069, 0.9298], ["B", "4e", 0.3157, 0.5016, 0.9623], ["B", "4e", 0.4971, 0.1728, 0.4603], ["B", "4e", 0.4972, 0.5386, 0.8266], ["B", "4e", 0.4996, 0.5901, 0.5902]], "relaxed_in": "r²SCAN", "starting_structure": "a measured one from the Crystallography Open Database"}, "values": {"mean_charges_e": {"Gd": 1.47, "B": -0.59}, "charges_of_unlike_sites_e": {"B1": -0.9, "B2": -0.5, "B3": -0.53, "B4": -0.53, "B5": -0.47}, "mean_basin_volumes_Å3": {"Gd": 18.6, "B": 10.5}}, "ground_state": {"method": "r²SCAN", "program": "our DFT code", "energy_above_hull_meV_per_atom": 0, "magnetic_order": "antiferromagnetic"}, "run_times": {"this_property": ["Our DFT code, r²SCAN single point with Bader charges (28 atoms, 240 k-points, spin-polarised): 4.0 min on 16 vCPUs (AMD EPYC)."]}}